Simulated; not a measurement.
{"property": "capture of carriers at a defect's level", "host": "rutile TiO₂", "formula": "TiO2", "space_group": "P4_2/mnm", "defect": "a vacancy of Ti", "symbol": "v_Ti", "level": "(-3/-4)", "series": ["Capture at the levels of v_Ti in rutile TiO₂", "Capture at the (-3/-4) level of v_Ti in rutile TiO₂, alone and with a neighbouring defect", "Capture at the (-3/-4) level of defects on a site of Ti in rutile TiO₂", "Capture at the (-3/-4) level of a vacancy on a cation's site, in several hosts"], "method": "Every value is calculated by DFT, and not measured, in our plane-wave PAW DFT code. Each is under its method's name: the screened hybrid HSE06; DD-r²SCAN, which is r²SCAN with a share of 1/ε∞ = 0.143 of unscreened exact exchange; the middle-range hybrid HISS; or plain r²SCAN, whose gap is too narrow. The cell has 144 sites, on r²SCAN's lattice, with one mean-value k-point and smooth cutoffs centred on 510 eV (HSE06 and HISS) and 540 eV (DD-r²SCAN and r²SCAN). Each charge's start came from a search of many sites, shapes and spins in r²SCAN and HSE06, on an earlier build. HSE06 relaxed those starts. To find two states that a downhill path joins, one charge's structure is then given the other charge and relaxed. Each method relaxed both states at those spins, and followed each along the line through the minima, with closed shells kept unpolarised. Lower electronic states were searched for at both minima's structures, and not at the other points. The points take a looser SCF tolerance than the default, which moved a test's energy by under 0.2 meV. Where the carrier leaves its orbital on the defect, the difference of the two curves is extended as a straight line. Levels have Kumagai and Oba's correction (Phys. Rev. B 89, 195205), and count from that method's own band edges. The ions beyond the cell are added, as a second vibration that a point charge displaces, to the relaxation energies, Huang–Rhys factors, light, barriers and cross-sections. Cross-sections follow Alkauskas, Yan and Van de Walle (Phys. Rev. B 90, 075202), on each method's anharmonic curves. All take HSE06's electron–phonon coupling with the bands within 26 meV of the edge, uncorrected for the cell's charge, and a point charge's Sommerfeld factor at HSE06's harmonic mean mass. That analysis is by our own code. There is no spin–orbit coupling, dispersion term, vibrational entropy or narrowing of the gap by vibrations.", "lab_check": {"result": "This kind missed most of the marks that were set before it was compared with measurements. Only its levels passed. The figures are HSE06's, mostly for Si, Ge and GaN, and no gate oxide or silicon nitride was checked.", "levels": "Passed in HSE06 and DD-r²SCAN, and missed in the other two. 55 of 57 were found, and missed by 0.13 eV on average (10% of the gap), and by up to 0.67. DD-r²SCAN's missed by 0.13, HISS's by 0.18 and r²SCAN's by 0.28. Differences within a host missed by 0.14 eV, which is 90% of their mean size, though those over 0.2 eV had the right sign in 93% of pairs. The only three in oxides (Ga₂O₃ and ZnO) were all about 0.4 eV too shallow (34 to 71% of their depth). HSE06's gaps of GaN and AlN are 8% too narrow, and the other hybrids' 5 to 16% too wide. Oxides' gaps may be further off.", "relaxation_energies": "Missed. 20 were too large by 0.17 eV on average (53% of the measured mean), as an offset and not a factor, and the other hybrids' were larger still. In GaN about 0.07 eV of that comes from how the measured ones are defined. Changes within a host were good to 28%, and those over 0.1 eV had the right sign in 96% of pairs. Ten phonon energies were 37% too low, largely as they leave out the ions beyond the cell.", "light": "Missed. All 16 energies were too low, by 0.45 eV on average (17%; DD-r²SCAN's missed by 12% and HISS's by 11%) and by up to 1.3 in ZnO, though changes over 0.2 eV within a host all had the right sign. Ten widths in GaN were within 11% on average, but their order was unreliable.", "cross_sections": "Missed badly. 30 of 44 got a value. The 16 that release under three times their relaxation energy were off by a median factor of 10, and by up to 10⁵. The other 14 were off by a median factor of about 6,000, and by up to 10¹⁰ or more, nearly all too low, as were all 7 at attractive centres.", "barriers": "Missed. The cross-sections' own had a value for only 11, which missed by 0.02 eV on average, or as much as their size. Of the 16 classical barriers on the curves, 8 were under 0.1 eV, and the rest were 0.12 to 2.3 eV. So a high barrier or a small cross-section here doesn't show that the real capture is slow."}, "known_error": "A random sample, of 69 levels of 25 defects, was repeated in HSE06 in a cell about twice as large, at one k-point. In gaps over 2 eV the levels moved by 0.3% of the gap on average, the relaxation energies by 1.5% of their mean and the barriers by 5% of theirs. In narrower gaps those were 1.3%, 7% and 27%, the last mostly in a few cases. Cross-sections typically moved under twofold, but at worst by over 10⁵ (in Ge). By the later, fuller set of those repeats, about one in nine distances between the minima, and one in seven Huang–Rhys factors, moved by 10% or more. Searching 26 crossings in all coordinates changed their barriers by about 20% of their mean, and lowered 5 by over 0.1 eV. In a small cell, VASP's HSE06 repeated 172 sums of the two relaxation energies to 0.3% of their mean in the wider gaps, and to 0.5% in the narrower. In one more it ended in another electronic state, and was 55% higher. A barrier that rests on an extended curve is rough. Searching 61 defects again, with three times the random moves, found a lower state at 7 of their 183 stable charges (4%).", "definitions": "Q is the mass-weighted distance along the straight line from the higher charge's minimum (x = 0) to the lower's (x = 1). A charge's relaxation energy is its energy at the other's structure above its own minimum. Its phonon energy is from the cell's curvature along Q about that minimum, and its Huang–Rhys factor counts the phonons in its relaxation. A barrier on the curves is the least classical energy at which the two states meet, with the carrier at its band's edge. Tunnelling or a crossing off the line can make a real activation energy far lower, and a repulsive centre's field adds to it. Marcus's is (released − λ)²/4λ, for the mean relaxation energy λ, where the two are within twofold. A capture is inverted if it releases more than the final charge's relaxation energy. Light's energies are vertical ones, between the level and that band's edge. They're given where they lie in the gap and both charges keep the carrier on the defect, and don't show that it glows. A width is at half height, for a Gaussian. It takes one vibration along the line for all those in the cell, and so is narrower than they would give wherever soft and stiff ones both take part. A cross-section is for direct capture by many phonons alone, into one final structure, and is the coefficient over √(3kT/m), with the density-of-states mass. It leaves out capture through excited or hydrogen-like states, other vibrations, Auger capture and light, so a real one can be far larger. The carrier is taken to be in its band, though many oxides trap holes by themselves. A host's atom between the sites, with an empty site beside it, has sometimes just swung aside by about 1 Å, with its bonds whole. A small v is a vacancy.", "notes_with_values_in_HSE06_unless_they_name_another_method": ["This host has a very soft polar vibration, so its values depend more than most on the cell and the lattice.", "In this host HSE06 traps a hole with no defect, about 0.23 eV from its band's edge, and an electron about 0.21 eV from its own. So a defect binds one only by as much as its level is deeper than that.", "Some of these results are doubtful; see the notes after them."], "band_gap_eV": {"HSE06": 3.42, "DD-r²SCAN": 3.47, "HISS": 4.16, "r²SCAN": 2.22}, "level_above_valence_band_eV": {"HSE06": 0.31, "DD-r²SCAN": 0.38, "HISS": 0.9, "r²SCAN": -0.36}, "distance_between_the_minima_u½Å": {"HSE06": 3.26, "DD-r²SCAN": 2.9, "HISS": 2.89, "r²SCAN": 2.49}, "longest_move_of_an_atom_Å": {"HSE06": 0.24, "DD-r²SCAN": 0.24, "HISS": 0.26, "r²SCAN": 0.2}, "part_of_each_relaxation_energy_from_ions_beyond_the_cell_eV": 0.26, "states": [{"charge": -3, "net_spin_μB": 1, "structure_in_HSE06": "A 6-fold site of Ti is empty.", "relaxation_is_a_rough_one_from_an_extended_curve_in": "HSE06, DD-r²SCAN, HISS and r²SCAN", "relaxation_energy_eV": {"HSE06": 1.37, "DD-r²SCAN": 1.35, "HISS": 1.69, "r²SCAN": 0.89}, "phonon_energy_meV": {"HSE06": 31, "DD-r²SCAN": 34, "HISS": 39, "r²SCAN": 28}, "Huang_Rhys_factor": {"HSE06": 39.0, "DD-r²SCAN": 34.0, "HISS": 40.0, "r²SCAN": 25.0}}, {"charge": -4, "net_spin_μB": 0, "structure_in_HSE06": "A 6-fold site of Ti is empty.", "relaxation_energy_eV": {"HSE06": 1.6, "DD-r²SCAN": 1.57, "HISS": 1.82, "r²SCAN": 1.21}, "phonon_energy_meV": {"HSE06": 36, "DD-r²SCAN": 39, "HISS": 44, "r²SCAN": 37}, "Huang_Rhys_factor": {"HSE06": 40.0, "DD-r²SCAN": 36.0, "HISS": 38.0, "r²SCAN": 29.0}}], "electron_capture": {"reaction": "v_Ti(-3) + e⁻ → v_Ti(-4)", "centre": "repulsive", "energy_released_eV": {"HSE06": 3.11, "DD-r²SCAN": 3.09, "HISS": 3.26, "r²SCAN": 2.58}, "Marcus's_barrier_eV": {"HSE06": 0.44, "DD-r²SCAN": 0.46, "HISS": 0.32, "r²SCAN": 0.56}, "emitted_light_eV": {"HSE06": 1.51, "DD-r²SCAN": 1.52, "HISS": 1.44, "r²SCAN": 1.37}, "its_width_at_0_K_eV": {"HSE06": 0.6, "DD-r²SCAN": 0.61, "HISS": 0.66, "r²SCAN": 0.61}, "direct_multiphonon_cross_section_at_300_K_cm²": {"HSE06": 4.9e-21, "DD-r²SCAN": 4.5e-21, "HISS": 1.8e-20, "r²SCAN": 1.9e-20}, "its_range_among_the_hybrids_in_decades": 0.6, "in_HSE06": {"coupling_eV_per_u½Å": 0.011, "coupling_taken_at": "v_Ti(-3)", "Sommerfeld_factor_at_300_K": 0.67, "coefficient_at_300_K_cm³_per_s": 6.1e-14, "cross_section_cm²": {"150 K": 5.4e-22, "450 K": 3.2e-20}, "its_activation_energy_near_300_K_eV": 0.11}}, "hole_capture": {"reaction": "v_Ti(-4) + h⁺ → v_Ti(-3)", "centre": "attractive", "energy_released_eV": {"HSE06": 0.31, "DD-r²SCAN": 0.38, "HISS": 0.9, "r²SCAN": -0.36}, "barrier_rests_on_an_extended_curve_in": "HSE06, DD-r²SCAN, HISS and r²SCAN", "Marcus's_barrier_eV": {"HSE06": 0.23, "DD-r²SCAN": 0.2, "HISS": 0.1, "r²SCAN": 0.48}, "absorbed_light_that_frees_the_carrier_eV": {"HSE06": 1.91, "DD-r²SCAN": 1.95, "HISS": 2.71, "r²SCAN": 0.85}, "doubts_on_the_cross_section": "An attractive centre often captures much faster through its hydrogen-like states.", "direct_multiphonon_cross_section_at_300_K_cm²": {"HSE06": 4.3e-17, "DD-r²SCAN": 1.5e-16, "HISS": 4.4e-15, "r²SCAN": 1.2e-21}, "its_range_among_the_hybrids_in_decades": 2.0, "in_HSE06": {"coupling_eV_per_u½Å": 0.064, "coupling_taken_at": "v_Ti(-3)", "Sommerfeld_factor_at_300_K": 2.3, "coefficient_at_300_K_cm³_per_s": 3.1e-10, "cross_section_cm²": {"150 K": 6.8e-19, "450 K": 2.8e-16}, "its_activation_energy_near_300_K_eV": 0.14}}, "agreement_between_methods": {"the_level_lies": {"in the gap's lower half": "HSE06, DD-r²SCAN and HISS", "outside the gap": "r²SCAN"}, "the_lower_barrier_on_the_curves_is": {"the hole's": "HSE06, DD-r²SCAN and HISS", "the electron's": "r²SCAN"}, "the_electron's_capture_is": {"inverted": "HSE06, DD-r²SCAN, HISS and r²SCAN"}, "the_hole's_capture_is": {"not inverted": "HSE06, DD-r²SCAN, HISS and r²SCAN"}, "range_of_λ_among_the_hybrids_as_percent_of_its_mean": 19}, "atoms_in_HSE06": {"orbital_that_takes_the_carrier": "By Löwdin's projections at x = 0.5 and one k-point, which can make like atoms differ, it has 61% on O6 (mostly p) and 11% on O7 (mostly p), and 4% on the half of the atoms that is furthest from the defect.", "bonds_and_near_distances_that_change_most_Å_from_-3_to_-4": ["Ti2–O9 1.872 → 2.096", "Ti2–O6 1.997 → 1.783", "O6–Ti1 1.978 → 1.805", "O8–Ti1 1.921 → 2.076", "O1–O6 3.129 → 3.006", "O11–Ti3 1.971 → 2.083", "Ti3–O10 2.106 → 1.998", "O3–O6 4.365 → 4.314", "O5–O6 2.802 → 2.761"], "shortest_distances_between_a_vacancy's_neighbours_Å": ["O–O 2.74 → 2.76 (2.54 in the perfect crystal)", "O–O 2.80 → 2.76 (2.54 in the perfect crystal)", "O–O 2.97 → 3.00 (2.78 in the perfect crystal)", "O–O 2.98 → 3.00 (2.78 in the perfect crystal)", "O–O 2.99 → 3.00 (2.78 in the perfect crystal)", "O–O 2.99 → 3.00 (2.78 in the perfect crystal)"], "columns": "atom | place at x = 0, in Å from the defect's middle | move to x = 1, in Å | moments at x = 0 and 1, in μB | Bader charges likewise", "nearest_atoms": ["O1 | 1.48 1.46 -0.01 | -0.01 0.01 0.01 | 0.01 0.00 | -1.05 -1.05", "O2 | -1.48 -1.47 0.00 | 0.00 -0.01 -0.01 | 0.00 0.00 | -1.04 -1.05", "O3 | -0.97 0.97 1.64 | -0.01 0.00 0.01 | 0.00 0.00 | -1.08 -1.08", "O4 | 0.96 -0.97 1.64 | 0.01 -0.01 0.01 | 0.00 0.00 | -1.08 -1.09", "O5 | -0.97 0.98 -1.66 | -0.01 -0.01 0.00 | 0.02 0.00 | -1.07 -1.08", "O6 | 0.91 -1.10 -1.72 | 0.07 0.12 0.05 | 0.82 0.00 | -0.73 -1.09", "Ti1 | -0.10 0.12 -2.91 | 0.11 -0.10 0.09 | 0.00 0.00 | 2.42 2.42", "Ti2 | 2.40 -2.40 -1.42 | -0.17 0.17 -0.04 | -0.01 0.00 | 2.43 2.42", "O7 | 1.39 -3.17 -2.95 | 0.03 -0.08 -0.04 | 0.10 0.00 | -1.21 -1.25", "O8 | -0.91 0.90 -4.46 | 0.01 0.00 0.00 | 0.00 0.00 | -1.24 -1.23", "O9 | 3.72 -3.72 -1.49 | -0.01 0.01 0.00 | 0.00 0.00 | -1.24 -1.23", "Ti3 | -0.09 -0.06 -5.92 | 0.05 0.08 0.10 | 0.00 0.00 | 2.44 2.43", "O10 | 1.41 1.41 -5.92 | -0.01 -0.01 -0.01 | 0.00 0.00 | -1.23 -1.24", "O11 | 0.90 -0.90 -7.40 | 0.01 -0.01 -0.01 | 0.00 0.00 | -1.25 -1.25"]}, "curves_in_HSE06": {"columns": "x | Q in u½Å | the cell's energy in eV above its own minimum, of v_Ti(-3) | of v_Ti(-4). Brackets mark a point that the curve leaves out, as one charge's electrons are changing their state there or before it, and a dash one that wasn't obtained.", "points": ["-1.28 | -4.18 | 2.638 | 6.587", "-0.98 | -3.19 | 1.431 | 4.940", "-0.67 | -2.18 | 0.624 | 3.538", "-0.35 | -1.14 | 0.159 | 2.356", "0.00 | 0.00 | 0.000 | 1.344", "0.25 | 0.81 | 0.073 | 0.784", "0.50 | 1.63 | 0.276 | 0.363", "0.75 | 2.44 | (0.503) | 0.095", "1.00 | 3.26 | (0.450) | 0.000", "1.31 | 4.26 | (0.608) | 0.161", "1.58 | 5.16 | (1.060) | 0.623", "1.86 | 6.05 | (1.850) | 1.423", "2.13 | 6.93 | (3.039) | 2.626"]}, "host_crystal": {"primitive_cell_Å": ["0.0000 0.0000 2.9532", "4.5962 0.0000 0.0000", "0.0000 4.5962 0.0000"], "supercell_matrix": [[3, 0, 2], [-3, 2, 0], [-3, 0, 2]], "nearest_image_Å": 12.8, "means_over_directions_in_r²SCAN": {"optical_permittivity": 7.0, "static_permittivity": 562.0, "mean_longitudinal_optical_phonon_meV": 95}, "masses_of_one_band_and_valley_in_HSE06": {"electron": {"density_of_states": 0.89, "harmonic_mean": 0.84}, "hole": {"density_of_states": 2.6, "harmonic_mean": 2.6}}}, "notes_on_the_results": {"notes_with_values_in_HSE06_unless_they_name_another_method": ["v_Ti(-3) is never the lowest charge (a negative U), by at least 0.78 eV: 0 and -4 are equal at 1.09 eV from the valence band's edge.", "In HSE06 the charge correction of v_Ti(-4) is large or fits poorly, so the level is less sure.", "In r²SCAN the level lies outside the gap, so one of the two charges would give up its carrier to a band.", "With no defect, this host traps two holes in HSE06 as an O–O bond, and this level is little deeper than that, if at all. "]}, "run_times": ["HSE06 relaxation and search for lower electronic states in our DFT code, 3 runs (143 atoms): 26 to 34 s each on one H100.", "HSE06 in our DFT code: both charges' relaxations, the points of both curves, and the searches for lower electronic states (143 atoms): 191 s on one H100.", "HSE06 relaxation of the perfect supercell, and band edges in the primitive cell, in our DFT code (144 atoms): 18 s on one H200.", "HSE06 electron–phonon couplings with the band edges in our DFT code (143 atoms): 97 s on one H100.", "DD-r²SCAN in our DFT code: both charges' relaxations, the points of both curves, and the searches for lower electronic states (143 atoms): 221 s on one H100.", "DD-r²SCAN relaxation of the perfect supercell, and band edges in the primitive cell, in our DFT code (144 atoms): 30 s on one H200.", "HISS in our DFT code: both charges' relaxations, the points of both curves, and the searches for lower electronic states (143 atoms): 253 s on one H100.", "HISS relaxation of the perfect supercell, and band edges in the primitive cell, in our DFT code (144 atoms): 29 s on one H100.", "r²SCAN in our DFT code: both charges' relaxations, the points of both curves, and the searches for lower electronic states (143 atoms): 940 s on 32 vCPUs (AMD EPYC 9755).", "r²SCAN relaxation of the perfect supercell, and band edges in the primitive cell, in our DFT code (144 atoms): 14 s on 32 vCPUs (AMD EPYC)."]}